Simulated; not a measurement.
{"formula": "CaGd2O4", "space_group": "Pnma", "property": "magnetic ordering temperature, exchange couplings and magnons", "method": {"name": "r²SCAN fit to collinear orders' energies, with a classical Monte Carlo", "program": "The DFT code and UppASD 6.0.2", "known_error": "Our tests had too few crystals with such spins to give its error."}, "notes": ["These values belong to the calculated collinear order, which may well not be the real one, and another order would have others.", "The couplings are from the energies of collinear orders, with the relaxed crystal held. 23 runs were made, in cells of up to 56 atoms. The k-meshes have 12 to 24 points.", "The model leaves out anisotropy, which can hold a collinear order against a small gain.", "The Curie–Weiss temperature is much rougher than an ordering temperature, and can have the wrong sign where couplings compete.", "A coupling's neighbours are the number of such pairs that an atom of its first site has, on average.", "With the same couplings, quantum spins S would have mean-field and Curie–Weiss temperatures (S + 1)/S times as large as these classical ones.", "The model leaves out the spins' dipolar energy, which matters where they order at a few kelvin.", "An element's sites are numbered as they come in the structure.", "The remaining notes are on the crystal's structure and ground state.", "The gap in r²SCAN is typically 20 to 30% too narrow, by our tests.", "r²SCAN can choose the wrong magnetic order, or give one to a crystal that really has none."], "caution": "Some of these results are doubtful; see the notes after them.", "values": {"neel_temperature_K": null, "mean_field_temperature_K": null, "curie_weiss_temperature_K": -20, "model_keeps_the_order": false, "magnon_bandwidth_meV": null, "mean_spins_with_what_they_induce_μB": {"Gd1": 7.0, "Gd2": 7.0}, "chief_couplings": [{"pair": "Gd1–Gd1", "distance_Å": 3.44, "neighbours": 2, "spins": "parallel", "J_meV": -1.18}, {"pair": "Gd1–Gd1", "distance_Å": 3.49, "neighbours": 2, "spins": "opposed", "J_meV": -0.85}, {"pair": "Gd1–Gd1", "distance_Å": 5.8, "neighbours": 2, "spins": "parallel", "J_meV": 0.02}, {"pair": "Gd2–Gd2", "distance_Å": 3.44, "neighbours": 2, "spins": "parallel", "J_meV": -0.38}, {"pair": "Gd2–Gd2", "distance_Å": 3.63, "neighbours": 2, "spins": "opposed", "J_meV": -1.17}, {"pair": "Gd1–Gd2", "distance_Å": 3.71, "neighbours": 2, "spins": "opposed", "J_meV": -0.63}, {"pair": "Gd1–Gd2", "distance_Å": 4.0, "neighbours": 2, "spins": "opposed", "J_meV": -0.2}, {"pair": "Gd1–Gd2", "distance_Å": 5.27, "neighbours": 1, "spins": "parallel", "J_meV": -0.1}, {"pair": "Gd1–Gd2", "distance_Å": 5.8, "neighbours": 1, "spins": "parallel", "J_meV": 0.03}, {"pair": "Gd1–Gd2", "distance_Å": 6.02, "neighbours": 1, "spins": "parallel", "J_meV": 0.02}, {"pair": "Gd1–Gd2", "distance_Å": 6.29, "neighbours": 2, "spins": "parallel", "J_meV": 0.0}, {"pair": "Gd1–Gd2", "distance_Å": 6.7, "neighbours": 2, "spins": "opposed", "J_meV": 0.0}]}, "structure": {"cell": {"a": 9.758, "b": 3.44, "c": 11.807}, "sites": [["Ca", "4c", 0.2537, 0.25, 0.1467], ["Gd", "4c", 0.0646, 0.25, 0.8828], ["Gd", "4c", 0.0984, 0.25, 0.3919], ["O", "4c", 0.0182, 0.25, 0.2101], ["O", "4c", 0.0661, 0.25, 0.5868], ["O", "4c", 0.2728, 0.25, 0.8055], ["O", "4c", 0.3519, 0.25, 0.5109]], "relaxed_in": "r²SCAN", "starting_structure": "a calculated one from the Alexandria database"}, "ground_state": {"method": "r²SCAN", "program": "dft", "energy_above_hull_meV_per_atom": 75, "magnetic_order": "antiferromagnetic"}, "notes_on_the_results": {"notes": ["They are fitted to E = −Σ J e·e over pairs of unit vectors, so a positive J favours parallel spins. There are 16 couplings, out to 6.7 Å, which take in those of longer bonds. Of the couplings, 4 are too small to tell from none, and taken as none. The fit has no separate term for 4 bonds within that reach, the shortest at 5.99 Å, so their couplings are either missing or taken in by others. The model lacks a coupling between spins two steps apart along a row of neighbours, at 6.9 Å, which no order in a merely doubled cell can show. The fit misses the energies by 0.00 meV per spin, where those energies span 3.7 meV per spin.", "All of one atom's couplings add up to: Gd1 +0.97, Gd2 +3.17 meV. In such a sum each counts as positive where it favours this order. In the model, parallel spins lie 3.7 meV per spin above this order, with the structure held.", "Cooled in UppASD, the model ends in a spiral or canted state, 0.27 meV per spin below this order. That gain is 20.7% of the cooled state's energy. In that state the Gd1–Gd1 pairs at 3.44 Å that are parallel in this order have a mean cosine of −0.35, and the Gd1–Gd2 pairs at 3.71 Å that are opposed in this order have a mean cosine of −0.57.", "In a classical Monte Carlo (UppASD) the cooled state orders at 2.9 K, against 10 K in mean field. Since that state isn't the collinear order that was calculated, neither of its temperatures is given as a value."]}, "run_times": {"this_property": ["r²SCAN single point, 7 runs (28 atoms, 24 k-points, spin-polarised): 28 to 43 s each on 4 vCPUs (AMD EPYC), summing to 4.3 min.", "r²SCAN single point, 16 runs (spin-polarised): from 12 s (28 atoms, 24 k-points) to 37 s (56 atoms, 12 k-points) on 16 vCPUs (AMD EPYC), summing to 6.0 min.", "UppASD, classical Heisenberg Monte Carlo temperature scan with the model's ground state (8 spins and 64 couplings per cell, supercells of some thousands of spins): 44 s on 16 vCPUs (AMD EPYC).", "Together these used 2.1 vCPU-hours."]}}